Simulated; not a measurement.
{"defect": "interstitial In", "place": "6.3 Å into the amorphous InGa₃Zn₂O₈ from interface 2, amorphous InGa₃Zn₂O₈ over amorphous HfO₂", "stack": "amorphous HfO₂ on amorphous InGa₃Zn₂O₈", "series": ["interstitial In in a stack of amorphous HfO₂ on amorphous InGa₃Zn₂O₈, by its depth at interface 1, amorphous InGa₃Zn₂O₈ under amorphous HfO₂"], "model": "The clean cell has 260 atoms and is 11.0 × 11.0 Å in the plane. It repeats 14 Å of amorphous InGa₃Zn₂O₈ and 12 Å of amorphous HfO₂, with no vacuum. The periodic stack has 14 Å of amorphous InGa₃Zn₂O₈ and 12 Å of amorphous HfO₂, with two abrupt interfaces and no hydrogen. Both glasses were melted and quenched together, with walls to keep their cations from mixing, on the learned potential NEP89, and then annealed on the learned potential PET-MAD, while a restraint kept the layers from polarising along the normal. This one was chosen from 8 that r²SCAN relaxed, by their energies, gaps, built-in fields and odd coordinations. It was quenched as InGaZnO₄, and Ga then replaced half of the In, evenly in depth and on the sites with fewer neighbours. r²SCAN aged it by keeping whichever of 601 local disturbances lowered it, and relaxed its atoms and its period at a fixed area. The glass rearranged on that replacement, with atoms moving by up to 2.3 Å, so a site may have other neighbours than in the InGaZnO₄ stack. It is one model of many possible local structures.", "method": "Plane-wave PAW DFT in our DFT code, with waves that fade out about a cutoff of 510 eV and end at 561, the one k-point (¼, ¼, ¼) and 0.01 eV of Gaussian smearing. The meta-GGA r²SCAN and the screened hybrid HSE06 each relaxed all the atoms, at a fixed lattice. The learned potential PET-MAD, which knows no charge, relaxed 84 starts near this site and proposed 32 forms. Rough neutral single points, and then the relaxed states' orbitals, suggested which charges could be stable with the Fermi level between about 0.0 and 3.1 eV on HSE06's scale below. No charge past ±4 was tried, nor past ±2 in a cell that differs from the clean one only by an O atom or an added H. r²SCAN relaxed the likeliest forms, and some that were built by rule, with the charge +4, +3, +2, +1 or 0. In each charge that it held, it also relaxed any new form among the lowest two that another learned potential found from those forms and 32 or more distortions. That search had two rounds, whose starts and forms are counted together, repeats included. The second had more and other distortions, and handed up to twice as many forms to r²SCAN. HSE06 relaxed the lowest of them and further starts, with the charge +3, +2 or +1. Each charge's lowest state was then solved again, in every functional, with a free spin and a search for lower electronic states. A charge counts only if it stays at the defect. Its periodic images are removed by this study's own solution of Komsa and Pasquarello's model, with a Gaussian charge and a fitted dipole between layers of calculated permittivity, lined up at the far atoms. As a check, HSE06 relaxed each state again in a cell of twice the area, without that search. A layer's band edges are calculated apart, in the same functional on a k-mesh, and lined up by the potential at its inner atoms. They are the bulk material's, and lack a thin layer's confinement, though a monolayer's are those of the lone sheet. A crystal's have r²SCAN's shift from spin–orbit coupling, which nothing else has, and a glass's lie in the tails of its bands. No energy has vibrations or temperature.", "known_errors": "Against 10 measured levels of dangling bonds at Si and SiC under SiO₂, HSE06 was 0.58 eV off on average (28% of the gap). That failed our check, as it did no better between like cases than predicting no change. On Si its +1/0 levels were on average 0.31 eV too low (28%), and its 0/−1 levels 0.13 eV too high (12%). On SiC those of a C adatom over a second-layer C, which may not be the measured centre, were 2.01 eV too high (62%). Against 46 measured levels of main-group defects in bulk crystals, placed in the middle of such stacks' channels, HSE06 gave a value for 43, and was 0.13 eV off on average (7% of the gap). That missed our marks, but beat predicting no change between like cases. Against 24 measured levels of transition metals placed likewise, HSE06 was 0.18 eV off on average (13% of the gap). That passed our check. Against 9 measured levels in insulators, which are less surely assigned, HSE06 gave a value for 7, and was 0.54 eV off on average (8% of the insulator's calculated gap), mostly too low. That missed our marks, but beat predicting no change between like cases. Against 36 measured valence offsets at insulators, HSE06 was 0.73 eV off on average (36% of their size), mostly too low. That missed our marks, but beat predicting no change between like cases. HSE06's isotropic hyperfine couplings were a median of 22% from 9 measured ones. That missed our marks, but beat predicting no change between like cases. A 4×4 k-mesh moved r²SCAN's formation energies of seven defects by up to 0.03 eV (about 1%) in a stack on Si that is 12 Å wide, and a Si vacancy's by 0.18 eV (about 5%) in one of 11 Å. The search for forms had one round unless the method says two, and it can miss a lower one, above all in a glass. After one round, a harder search put some charge over 0.1 eV lower in r²SCAN in 18 of 70 random defects, by 0.55 eV on average (19% of those formation energies) and up to 1.3. After two, a third round did so in 8 of 50 others, by 0.47 eV on average (23% of those formation energies) and up to 1.0. A state with fewer than two unpaired electrons had our DFT code's light search for lower electronic states, and its standard one lowered none of 180 such states. In 139 defects, VASP's r²SCAN levels on the same structures differed by 0.02 eV on average (0.8% of the first layer's HSE06 gap).", "notes": ["A cell of twice the area moves HSE06's energy of charge +3 by -0.21 eV, so the values aren't converged to better than that.", "In a cell of twice the area, charge +2 didn't stay at the defect or gave no result, so it may be bound only by the small cell.", "A level within about 1 eV of an edge of amorphous InGa₃Zn₂O₈ may be that of a carrier which the glass traps by itself, beside the defect.", "In HSE06 the valence band of amorphous HfO₂ reaches into the gap of amorphous InGa₃Zn₂O₈, to 0.26 eV, so a level or a Fermi level under that lies in that band.", "At a level outside the gap of amorphous InGa₃Zn₂O₈, one of the two charges would in time give its carrier to those bands. It stays at the defect here, since this thin cell's gap is wider or its own atoms hold it."], "conventions": "Edges, levels and orbitals count from each functional's own valence edge of amorphous InGa₃Zn₂O₈, where that layer comes nearest to the defect. A formation energy has the Fermi level there, and exchanges atoms with tetragonal In. A solid element has its r²SCAN structure, a dense k-mesh, and no spin unless it's Cr, Mn, Fe, Co or Ni. A hybrid's energy for a metal is a doubtful zero, as the program often warned there of an unstable state, and its search lowered Co and Ni by 0.1 to 0.3 eV an atom. Atoms keep their numbers in the clean stack. The near atoms' places count from the defect's centre, with z across the layers. Each is at its periodic image nearest that, so a bond may cross the cell's edge. An IAO charge is an atom's charge in our DFT code's intrinsic atomic orbitals. A distortion includes any shift of whole layers against each other, which so small a cell can exaggerate.", "band_edges_eV": {"HSE06": {"amorphous InGa₃Zn₂O₈": {"valence": 0.0, "conduction": 2.86}, "amorphous HfO₂": {"valence": 0.26, "conduction": 5.81}}, "HISS": {"amorphous InGa₃Zn₂O₈": {"valence": 0.0, "conduction": 3.81}, "amorphous HfO₂": {"valence": 0.32, "conduction": 6.68}}, "TASK": {"amorphous InGa₃Zn₂O₈": {"valence": 0.0, "conduction": 2.71}, "amorphous HfO₂": {"valence": 0.1, "conduction": 5.42}}, "r²SCAN": {"amorphous InGa₃Zn₂O₈": {"valence": 0.0, "conduction": 1.71}, "amorphous HfO₂": {"valence": 0.12, "conduction": 4.56}}}, "lowest held charges as the Fermi level rises through the gap of amorphous InGa₃Zn₂O₈": {"HSE06": ["+3"], "HISS": ["+3", "+1"], "TASK": ["+3", "+1"], "r²SCAN": ["+3"]}, "charge_transition_levels": [{"charges": "+3/+2", "eV": {"HSE06": 3.42, "HISS": 4.23, "TASK": 2.77, "r²SCAN": 2.39}, "against amorphous InGa₃Zn₂O₈": {"over the conduction edge": ["HSE06", "HISS", "TASK", "r²SCAN"]}, "in_HSE06": {"both_charges_can_be_the_lowest": false, "note": "The two charges differ in their bonds, so the distortion and any relaxation energy include that rebonding, which may have a barrier.", "from the edges of amorphous InGa₃Zn₂O₈, eV": {"over_valence": 3.42, "under_conduction": -0.56}, "from the edges of amorphous HfO₂, eV": {"over_valence": 3.17, "under_conduction": 2.39}, "at the fixed atoms of charge +2": {"vertical_level_eV": 1.72, "relaxation_energy_eV": 1.7}}}, {"charges": "+3/+1", "eV": {"HSE06": 2.91, "HISS": 3.62, "TASK": 2.21, "r²SCAN": 1.96}, "against amorphous InGa₃Zn₂O₈": {"over the conduction edge": ["HSE06", "r²SCAN"], "in the gap": ["HISS", "TASK"]}, "in_HSE06": {"both_charges_can_be_the_lowest": true, "mass_weighted_distortion_angstrom_root_u": 15.2, "note": "The two charges differ in their bonds, so the distortion and any relaxation energy include that rebonding, which may have a barrier.", "from the edges of amorphous InGa₃Zn₂O₈, eV": {"over_valence": 2.91, "under_conduction": -0.05}, "from the edges of amorphous HfO₂, eV": {"over_valence": 2.65, "under_conduction": 2.9}, "eV in a cell of twice the area": 3.03}}, {"charges": "+2/+1", "eV": {"HSE06": 2.4, "HISS": 3.02, "TASK": 1.66, "r²SCAN": 1.53}, "against amorphous InGa₃Zn₂O₈": {"in the gap": ["HSE06", "HISS", "TASK", "r²SCAN"]}, "in_HSE06": {"both_charges_can_be_the_lowest": false, "note": "The two charges differ in their bonds, so the distortion and any relaxation energy include that rebonding, which may have a barrier.", "from the edges of amorphous InGa₃Zn₂O₈, eV": {"over_valence": 2.4, "under_conduction": 0.46}, "from the edges of amorphous HfO₂, eV": {"over_valence": 2.14, "under_conduction": 3.41}, "at the fixed atoms of charge +1": {"vertical_level_eV": 1.33, "relaxation_energy_eV": 1.07}}}], "U = E(q+1) + E(q−1) − 2E(q), in eV, by q": {"+2": {"HSE06": -1.03, "HISS": -1.21, "TASK": -1.11, "r²SCAN": -0.85}}, "charge_states": [{"charge": "+3", "formation_energy_eV": {"HSE06": -7.46, "HISS": -9.31, "r²SCAN": -5.14}, "in_HSE06": {"net_spin_moment_mu_B": 0, "atoms": [{"atom": "In261", "bonds_angstrom": {"O69": 1.976, "O101": 2.034, "O66": 2.144, "O235": 2.185, "O245": 2.306}, "iao_charge": 1.18}, {"atom": "Ga3", "bonds_angstrom": {"O80": 1.847, "O95": 1.964, "O105": 2.001, "O78": 2.022, "O249": 2.069}, "iao_charge": 1.07, "iao_charge_in_the_clean_stack": 1.04}, {"atom": "O101", "bonds_angstrom": {"Ga22": 1.82, "In261": 2.034, "Zn45": 2.057}, "bond_angles_degrees": [96.1, 97.0, 104.5], "iao_charge": -0.92, "iao_charge_in_the_clean_stack": -0.92}, {"atom": "Ga8", "bonds_angstrom": {"O253": 1.816, "O112": 1.857, "O211": 1.881, "O119": 1.89}, "bond_angles_degrees": [99.6, 105.9, 108.7, 109.6, 115.4, 117.9], "iao_charge": 1.11, "iao_charge_in_the_clean_stack": 1.08}, {"atom": "O235", "bonds_angstrom": {"Ga4": 1.819, "Zn42": 1.871, "In261": 2.185}, "bond_angles_degrees": [90.6, 113.5, 140.9], "iao_charge": -0.97, "iao_charge_in_the_clean_stack": -0.94}, {"atom": "Ga20", "bonds_angstrom": {"O197": 1.833, "O218": 1.865, "O83": 1.878, "O82": 1.954}, "bond_angles_degrees": [82.6, 97.3, 100.8, 102.9, 116.0, 153.6], "iao_charge": 1.07, "iao_charge_in_the_clean_stack": 1.07}, {"atom": "O112", "bonds_angstrom": {"Ga8": 1.857, "Ga12": 1.891, "Zn42": 1.986}, "bond_angles_degrees": [110.8, 114.9, 116.6], "iao_charge": -0.88, "iao_charge_in_the_clean_stack": -0.83}, {"atom": "Ga22", "bonds_angstrom": {"O228": 1.814, "O101": 1.82, "O68": 1.932, "O123": 1.938}, "bond_angles_degrees": [81.8, 89.7, 97.4, 109.0, 127.7, 133.7], "iao_charge": 1.05, "iao_charge_in_the_clean_stack": 1.06}], "new_bonds_angstrom": {"Ga3–O78": 2.02, "Ga22–O68": 1.93, "In25–O118": 2.32, "Ga36–O102": 2.14, "Zn51–O95": 2.26, "O66–In261": 2.14, "O69–In261": 1.98, "O101–In261": 2.03, "O235–In261": 2.18, "O245–In261": 2.31}, "broken_bonds_angstrom": {"Ga3–O101": 3.05, "Ga8–O235": 3.39, "Ga20–O112": 2.53, "Ga22–O69": 3.21}, "largest_move_of_a_host_atom_angstrom": {"within 5 Å": 1.18, "beyond": 0.34}, "included_correction_for_periodic_images_eV": 0.47, "near_atoms_angstrom": {"In261": [0.18, -0.9, -0.25], "O235": [-1.57, 0.03, 0.68], "O101": [2.04, -0.19, 0.17], "O69": [-0.41, -0.33, -2.05], "Zn42": [-1.13, 1.29, 1.99], "O66": [-0.83, -2.42, 0.87], "Ga4": [-2.52, -1.5, 0.46], "Ga22": [2.59, 0.61, -1.37], "O260": [0.13, 2.73, 1.36], "O245": [1.44, -2.71, -0.92], "O123": [1.68, 2.31, -1.56], "Ga16": [0.8, 3.3, -0.26], "Zn48": [-0.19, -2.19, 2.65], "Ga36": [-2.19, -0.63, -2.64], "O249": [0.33, 0.81, 3.39], "O220": [-2.87, -1.77, -1.31], "Zn45": [3.05, -1.95, -0.12], "O80": [1.81, -1.81, 2.72], "O228": [2.29, 0.27, -3.13], "Ga3": [2.2, -0.08, 3.21], "O105": [2.57, 1.82, 2.71], "O68": [3.96, 1.73, -0.6], "O112": [-2.84, 1.97, 2.73], "O253": [-3.32, 3.15, 0.09], "Ga8": [-4.11, 2.16, 1.38], "O119": [-4.75, 0.44, 0.91], "O218": [-0.75, 3.14, 4.25], "O95": [4.14, -0.1, 3.49], "O78": [1.72, -0.55, 5.12], "Ga12": [-3.42, 1.13, 4.32], "O83": [-1.59, 5.11, 2.33], "Ga20": [-2.24, 4.17, 3.82], "O211": [5.27, 2.97, 1.9], "O197": [-4.04, 4.53, 3.77], "O82": [-1.88, 4.98, 5.56]}}, "change of HSE06's formation energy in a cell of twice the area, eV": -0.21, "higher_forms_without_the_electronic_search": {"r²SCAN": [{"eV_higher": 0.29, "net_spin_moment_mu_B": 0, "new_bonds_angstrom": {"Ga3–O78": 1.98, "Zn42–O101": 2.02, "Zn45–O96": 1.95, "Zn45–O228": 1.99, "Zn52–O220": 2.21, "O80–In261": 2.1, "O101–In261": 2.08, "O188–In261": 2.09, "O245–In261": 2.06}, "broken_bonds_angstrom": {"Ga3–O101": 2.98, "Ga8–O211": 2.91, "Zn42–O112": 3.38, "Zn45–O101": 3.61, "Zn45–O188": 3.9, "Zn52–O96": 2.7, "Zn59–O80": 2.56, "O67–Hf145": 3.14}}, {"eV_higher": 0.38, "net_spin_moment_mu_B": 0, "new_bonds_angstrom": {"Ga3–O78": 2.04, "In25–O118": 2.26, "O66–In261": 2.15, "O69–In261": 2.2, "O80–In261": 2.28, "O101–In261": 2.06, "O235–In261": 2.21, "O245–In261": 2.3}, "broken_bonds_angstrom": {"Ga3–O101": 3.05, "Ga8–O235": 3.54, "In28–O80": 2.88, "Zn59–O80": 2.8}}, {"eV_higher": 0.45, "net_spin_moment_mu_B": 0, "new_bonds_angstrom": {"Ga3–O78": 1.99, "In25–O118": 2.29, "Zn48–O79": 2.01, "Zn51–O95": 2.24, "Zn58–O63": 2.09, "O64–Hf173": 2.15, "O66–In261": 2.06, "O69–In261": 2.24, "O80–In261": 2.15, "O89–Hf174": 2.4, "O101–In261": 2.05, "O136–Hf147": 2.45, "O245–In261": 2.24}, "broken_bonds_angstrom": {"Ga3–O101": 3.11, "In39–O181": 2.68, "Zn43–O69": 3.31, "Zn48–O80": 3.24, "Zn58–O79": 2.76, "Zn59–O80": 2.63, "O64–Hf180": 2.94, "O109–Hf147": 3.09}}, {"eV_higher": 0.5, "net_spin_moment_mu_B": 0, "new_bonds_angstrom": {"Ga3–O78": 2.03, "Zn45–O96": 1.94, "Zn45–O228": 1.99, "Zn52–O220": 2.19, "O80–In261": 2.14, "O101–In261": 2.01, "O188–In261": 2.06, "O245–In261": 2.07}, "broken_bonds_angstrom": {"Ga3–O101": 2.77, "Zn45–O101": 3.45, "Zn45–O188": 3.99, "Zn52–O96": 2.74, "Zn59–O80": 2.7, "O67–Hf145": 3.11}}, {"eV_higher": 0.69, "net_spin_moment_mu_B": 0, "new_bonds_angstrom": {"Ga3–O78": 2.02, "In25–O118": 2.27, "Zn51–O95": 2.25, "O66–In261": 2.08, "O69–In261": 2.14, "O80–In261": 2.16, "O101–In261": 2.04, "O245–In261": 2.18}, "broken_bonds_angstrom": {"Ga3–O101": 3.19, "In28–O80": 2.77, "In39–O181": 2.65, "Zn43–O69": 3.2, "Zn59–O80": 2.84, "O67–Hf145": 3.03}}]}}, {"charge": "+2", "formation_energy_eV": {"HSE06": -4.04, "HISS": -5.08, "r²SCAN": -2.76}, "in_HSE06": {"net_spin_moment_mu_B": 1, "atoms": [{"atom": "In261", "bonds_angstrom": {"O69": 2.003, "O101": 2.059, "O66": 2.161, "O245": 2.319}, "bond_angles_degrees": [80.0, 84.6, 93.2, 111.9, 113.1, 133.0], "iao_charge": 0.84}, {"atom": "Ga3", "bonds_angstrom": {"O80": 1.852, "O95": 1.95, "O105": 2.004, "O78": 2.039, "O249": 2.064}, "iao_charge": 1.07, "iao_charge_in_the_clean_stack": 1.04}, {"atom": "O101", "bonds_angstrom": {"Ga22": 1.804, "Zn45": 2.026, "In261": 2.059}, "bond_angles_degrees": [97.3, 100.9, 101.1], "iao_charge": -0.92, "iao_charge_in_the_clean_stack": -0.92}, {"atom": "Ga22", "bonds_angstrom": {"O101": 1.804, "O228": 1.811, "O123": 1.908, "O68": 1.913}, "bond_angles_degrees": [83.0, 91.2, 95.4, 114.7, 125.0, 135.1], "iao_charge": 1.03, "iao_charge_in_the_clean_stack": 1.06}, {"atom": "O69", "bonds_angstrom": {"Ga36": 1.904, "Zn43": 1.951, "In261": 2.003}, "bond_angles_degrees": [95.7, 125.1, 126.5], "iao_charge": -0.95, "iao_charge_in_the_clean_stack": -0.92}], "new_bonds_angstrom": {"Ga3–O78": 2.04, "Ga22–O68": 1.91, "In25–O118": 2.4, "Ga36–O102": 2.17, "Zn51–O95": 2.24, "O66–In261": 2.16, "O69–In261": 2.0, "O101–In261": 2.06, "O245–In261": 2.32}, "broken_bonds_angstrom": {"Ga3–O101": 3.04, "Ga22–O69": 3.16}, "largest_move_of_a_host_atom_angstrom": {"within 5 Å": 1.13, "beyond": 0.37}, "hirshfeld_spins": {"In261": 0.28, "Zn42": 0.11, "O66": 0.08, "O101": 0.07}, "hyperfine_couplings_MHz": [{"atom": "In261", "isotope": "In-115", "isotropic": 3802.5, "principal_values": [3731.6, 3736.2, 3939.8]}, {"atom": "O66", "isotope": "O-17", "isotropic": -132.7, "principal_values": [-158.5, -120.1, -119.5]}, {"atom": "O101", "isotope": "O-17", "isotropic": -89.1, "principal_values": [-111.8, -77.9, -77.6]}, {"atom": "O235", "isotope": "O-17", "isotropic": -76.9, "principal_values": [-94.6, -68.1, -68.1]}], "localised_orbitals": [{"eV": 2.11, "spin": "up", "filling": 1.0, "share_on_the_near_atoms": 0.74, "largest_shares": {"In261": 0.25, "Zn42": 0.11, "O66": 0.09, "O101": 0.08}}], "included_correction_for_periodic_images_eV": 0.26, "near_atoms_angstrom": {"In261": [0.26, -0.8, -0.12], "O69": [-0.42, -0.33, -1.94], "O101": [2.2, -0.18, 0.17], "Zn42": [-1.02, 1.12, 1.9], "O66": [-1.0, -2.24, 0.91], "O235": [-2.51, 0.33, 1.03], "Ga22": [2.53, 0.67, -1.39], "O260": [0.1, 2.7, 1.35], "Ga4": [-2.68, -1.4, 0.47], "O245": [1.4, -2.67, -0.88], "O123": [1.63, 2.34, -1.58], "Ga16": [0.79, 3.31, -0.25], "Zn48": [-0.27, -2.12, 2.68], "Ga36": [-2.18, -0.62, -2.6], "O249": [0.34, 0.81, 3.39], "O220": [-2.93, -1.72, -1.3], "Zn45": [3.1, -1.97, -0.18], "Zn43": [0.49, -0.73, -3.62], "O80": [1.75, -1.82, 2.76], "O228": [2.27, 0.29, -3.14], "Ga3": [2.19, -0.08, 3.21], "O105": [2.58, 1.81, 2.67], "O68": [3.94, 1.77, -0.7], "O95": [4.11, -0.12, 3.55], "O78": [1.71, -0.55, 5.13]}}}, {"charge": "+1", "formation_energy_eV": {"HSE06": -1.64, "HISS": -2.07, "r²SCAN": -1.23}, "in_HSE06": {"net_spin_moment_mu_B": 0, "atoms": [{"atom": "In261", "bonds_angstrom": {"O69": 2.03, "O101": 2.11, "O66": 2.362, "Zn42": 2.569}, "bond_angles_degrees": [89.4, 91.0, 102.3, 106.3, 116.2, 139.7], "iao_charge": 0.48}, {"atom": "Ga3", "bonds_angstrom": {"O80": 1.853, "O95": 1.955, "O105": 2.007, "O78": 2.05, "O249": 2.054}, "iao_charge": 1.07, "iao_charge_in_the_clean_stack": 1.04}, {"atom": "O101", "bonds_angstrom": {"Ga22": 1.794, "Zn45": 1.959, "In261": 2.11}, "bond_angles_degrees": [98.9, 99.9, 122.0], "iao_charge": -0.95, "iao_charge_in_the_clean_stack": -0.92}, {"atom": "Ga22", "bonds_angstrom": {"O101": 1.794, "O228": 1.814, "O68": 1.92, "O123": 1.963}, "bond_angles_degrees": [80.6, 89.8, 99.4, 108.3, 124.4, 135.1], "iao_charge": 1.02, "iao_charge_in_the_clean_stack": 1.06}, {"atom": "O69", "bonds_angstrom": {"Ga36": 1.885, "Zn43": 1.924, "In261": 2.03}, "bond_angles_degrees": [97.1, 122.0, 139.4], "iao_charge": -0.96, "iao_charge_in_the_clean_stack": -0.92}], "new_bonds_angstrom": {"Ga3–O78": 2.05, "Ga22–O68": 1.92, "Ga36–O102": 2.25, "Zn42–In261": 2.57, "Zn51–O95": 2.21, "O66–In261": 2.36, "O69–In261": 2.03, "O101–In261": 2.11}, "broken_bonds_angstrom": {"Ga3–O101": 3.09, "Ga22–O69": 3.22}, "largest_move_of_a_host_atom_angstrom": {"within 5 Å": 1.17, "beyond": 0.37}, "localised_orbitals": [{"eV": 1.72, "spin": "both", "filling": 1.0, "share_on_the_near_atoms": 0.86, "largest_shares": {"In261": 0.29, "Zn42": 0.13, "O235": 0.11, "O260": 0.07}}], "included_correction_for_periodic_images_eV": 0.06, "near_atoms_angstrom": {"In261": [0.0, 0.0, 0.0], "O69": [-0.37, -0.6, -1.9], "O101": [2.1, -0.21, 0.13], "O66": [-0.92, -2.0, 0.85], "Zn42": [-1.13, 1.3, 1.9], "Ga22": [2.58, 0.58, -1.4], "Ga4": [-2.68, -1.36, 0.5], "O235": [-2.77, 0.3, 1.28], "O123": [1.62, 2.29, -1.55], "Zn48": [-0.27, -2.03, 2.64], "O260": [0.05, 3.0, 1.47], "Ga16": [0.78, 3.29, -0.22], "Ga36": [-2.12, -0.71, -2.59], "O245": [1.61, -2.88, -1.0], "Zn45": [2.99, -1.93, -0.12], "O249": [0.35, 0.9, 3.44], "O220": [-2.96, -1.72, -1.28], "Zn43": [0.56, -0.81, -3.58], "O80": [1.75, -1.76, 2.77], "Ga3": [2.18, -0.01, 3.22], "O228": [2.28, 0.26, -3.16], "O105": [2.57, 1.87, 2.65], "O68": [3.93, 1.77, -0.73], "O95": [4.1, -0.07, 3.57], "O78": [1.7, -0.52, 5.15]}}, "change of HSE06's formation energy in a cell of twice the area, eV": 0.02, "higher_forms_without_the_electronic_search": {"HSE06": [{"eV_higher": 0.06, "net_spin_moment_mu_B": 0, "new_bonds_angstrom": {"Ga3–O78": 2.04, "Ga4–In261": 2.96, "Ga22–O68": 1.93, "In25–O118": 2.39, "Ga30–O66": 2.05, "Zn42–In261": 2.74, "Zn48–In261": 3.01, "Zn51–O95": 2.25, "O69–In261": 2.05, "O101–In261": 2.08, "O245–In261": 2.28}, "broken_bonds_angstrom": {"Ga3–O101": 3.11, "Ga22–O69": 2.97, "Zn42–O112": 2.67}}], "r²SCAN": [{"eV_higher": 0.1, "net_spin_moment_mu_B": 0, "new_bonds_angstrom": {"Ga3–O78": 2.05, "Ga4–In261": 2.93, "Ga22–O68": 1.93, "In25–O118": 2.39, "Ga30–O66": 2.05, "Zn42–In261": 2.79, "Zn48–In261": 2.99, "Zn51–O95": 2.23, "O69–In261": 2.06, "O101–In261": 2.09, "O245–In261": 2.33}, "broken_bonds_angstrom": {"Ga3–O101": 3.04, "Ga22–O69": 2.96, "Zn42–O112": 2.53}}, {"eV_higher": 0.21, "net_spin_moment_mu_B": 0, "new_bonds_angstrom": {"In25–In261": 2.78, "Ga30–O66": 2.04, "Zn45–O96": 1.91, "Zn45–O228": 2.18, "Zn52–O220": 2.08, "O80–In261": 2.22, "O101–In261": 2.14, "O188–In261": 2.16, "O245–In261": 2.08}, "broken_bonds_angstrom": {"In25–O245": 3.11, "Zn45–O101": 3.79, "Zn45–O188": 3.88, "Zn52–O96": 2.95, "Zn54–O103": 2.47, "Zn59–O80": 2.81}}, {"eV_higher": 0.32, "net_spin_moment_mu_B": 0, "new_bonds_angstrom": {"Ga3–O78": 2.04, "Zn42–In261": 2.55, "Zn48–O79": 2.04, "Zn51–O95": 2.08, "Zn58–O63": 2.15, "O66–In261": 2.25, "O80–In261": 2.19, "O101–In261": 2.1}, "broken_bonds_angstrom": {"Ga3–O101": 3.37, "Zn42–O249": 2.83, "Zn48–O80": 3.3, "Zn58–O79": 2.62}}]}}], "charges_tried_and_not_held": {"r²SCAN": {"+4": "the charge or a change of bonds went elsewhere in the stack", "0": "an electron lay in the stack's own empty states, wholly or in part"}}, "agreement_of_the_functionals": {"formation_energies_of_one_sign": "3 of 3"}, "run_times": ["r²SCAN relaxation in our DFT code (260 atoms): 227 s on 16 vCPUs (AMD EPYC).", "search of the defect's forms with the learned potential PET-MAD, 2 runs (261 atoms): 594 to 666 s each on 16 vCPUs (AMD EPYC).", "r²SCAN single point with a search for lower states in our DFT code (260 atoms): 201 s on 32 vCPUs (AMD EPYC).", "r²SCAN rough single points on the proposed forms in our DFT code, 5 runs (261 atoms): 227 to 269 s each on 16 vCPUs (AMD EPYC 9755, Intel Xeon 6975P-C).", "r²SCAN relaxation in our DFT code, 24 runs (260 to 261 atoms): 15 to 43 s each on one H100.", "relaxations with a learned potential, and not DFT, 6 runs (261 atoms): 13 to 19 s each on one shared H100.", "r²SCAN single point with a search for lower states in our DFT code, 3 runs (261 atoms): 20 to 21 s each on one H100.", "HSE06 relaxation in our DFT code (260 atoms): 405 s on 32 vCPUs (AMD EPYC).", "HSE06 single point with a search for lower states in our DFT code (260 atoms): 1,134 s on 32 vCPUs (AMD EPYC).", "HSE06 relaxation in our DFT code, 7 runs (261 to 521 atoms): 26 to 259 s each on one H100.", "HSE06 single point with a search for lower states in our DFT code, 5 runs (261 atoms): 67 to 118 s each on one H100.", "HISS single point with a search for lower states in our DFT code, 3 runs (261 atoms): 83 to 178 s each on one H100.", "HISS single point with a search for lower states in our DFT code (260 atoms): 1,857 s on 32 vCPUs (Intel Xeon).", "TASK single point with a search for lower states in our DFT code, 3 runs (261 atoms): 20 to 39 s each on one H100.", "TASK single point with a search for lower states in our DFT code (260 atoms): 219 s on 32 vCPUs (AMD EPYC).", "HSE06 relaxation in our DFT code (520 atoms): 54 s on one H200."]}